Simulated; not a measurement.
{"property": "core-level binding energies and their shifts (XPS)", "surface": "Ir(111), with a quarter layer of O in fcc hollows (2×2)", "species": "TiBr4 (titanium tetrabromide), after a reaction on the surface. It is split into Br3Ti (bonded to the surface's Ir and O) and Br (bonded to the surface's Ir). Within the adsorbate 1 Br–Ti bond opened. Within the slab 2 Ir–O bonds opened.", "structure_from": "r²SCAN+rVV10 in our DFT code relaxed it, after a search with a learned potential. That search was for the whole adsorbate and met this product on the way, so other products may lie lower, and the barrier to it wasn't calculated. In that functional it lies at -3.56 eV from the clean slab and the free adsorbate.", "series": ["Core levels of the products of the adsorption of compounds of Ti on Ir(111), with a quarter layer of O in fcc hollows (2×2), changing the ligands"], "slab": "The slab was cut from the bulk crystal, with 4 atomic layers. The lowest 2 are held at the bulk's places. Here its cell has 64 Ir, 4 O, Ti and 4 Br in all, on 1.02 nm², which makes 0.98 of the added species per nm².", "definition": "A binding energy is the energy that takes one electron out of that atom's core shell, with the other electrons relaxed and the nuclei held, as in the main line of an X-ray photoelectron spectrum (XPS). It counts from the Fermi level. For a shift from a gas, the clean face's work function is added. A shift is this line less the other, so that a positive one is a higher binding energy. Its initial-state part is the change in the depth of the shell's Kohn–Sham level without a hole, and its final-state part is the rest, which is negative where the hole is better screened. Satellites, multiplets and vibrations are left out.", "method": "Plane-wave PAW DFT in VASP 6.6.1, in r²SCAN, RPBE and PBEsol, all on that one structure, with a cutoff of 450 eV, real-space projectors, Gaussian smearing of 0.15 eV, a shifted 3×3 mesh, and the Coulomb kernel cut off across the vacuum. The PAW files are Ir, O, Ti_sv and Br_GW. Each energy is the difference of two self-consistent total energies, with and without the hole (ΔSCF). The hole is spherical and has no spin, and the rest of the core is frozen. The runs have no spin. The electron goes to the Fermi level. Our own classical correction, for a charge and its mirror image with the calculated dipole, takes out the repulsion of the hole's periodic images. Charges are Bader's, from critic2, and count the hole's own. They're only a rough guide to a shift, since a hole makes its atom's basin swell, and the border between two atoms of one element moves easily. So a species' gain of Bader electrons overstates what the hole draws from the slab, most of all where its atom is bonded to the surface. A bond here is a distance within about 0.4 Å of the sum of two covalent radii.", "scale": "The calculation gives only differences, so each functional is made to match one measured line of each element, which no shift depends on: Ti 2p3/2 at 453.8 eV from the Fermi level in titanium (as given by the X-Ray Data Booklet); Br 3d5/2 at 77.36 eV in HBr gas (as given by Beach, 1985); Ir 4f7/2 at 60.8 eV from the Fermi level in iridium (as given by the X-Ray Data Booklet); O 1s at 539.9 eV in H2O gas (as given by Ozaki et al., 2016).", "known_errors": "Our lab check was on faces of metals, clean and with atoms or small molecules. r²SCAN missed 19 measured shifts of the substrate's own top atoms by 0.07 eV on average, or 20% of their mean size (RPBE by 0.06 eV and PBEsol by 0.06 eV), and by 0.1 at most, and had the right sign in 15 of the 15 of 0.2 eV or more. It missed 34 binding energies by 0.20 eV on average, or 0.05% (RPBE by 0.26 eV and PBEsol by 0.27 eV), and by 0.7 at most. In a change of those from one species or surface to another it missed by 0.29 eV, or 23% of the changes' mean size. That met our own marks. It had no case like this one, with such a species on this sort of substrate, so these values' errors may be larger. A transition metal's own line in a compound is less sure: r²SCAN missed 6 measured shifts of Ti, Cr, Fe and Co between gases by 0.45 eV on average, or 18% (HSE06 by 0.30 eV). The scale of Ti is set in a metallic crystal, and carries over to other materials less well. On such scales r²SCAN's binding energies of gases were off from measurements by -0.1 to +0.1 eV for Sn, -1.2 to -0.3 eV for Ti, -1.1 to -0.3 eV for Cr, +0.3 to +0.4 eV for Fe and +0.2 to +0.9 eV for Co (at most 0.3%), and no other element was tested. A distance between such a line and another element's has that error too, and shifts between like compounds should be surer. On the molecules by which we chose the PAW files, r²SCAN's shifts differed on average from those of all-electron PySCF, whose whole core relaxes, by 0.09 eV for Ti (3%; 3 molecules; 0.10 eV in the final-state part alone), 0.08 eV for Br (3%; 4 molecules; 0.01 eV in the final-state part alone) and 0.03 eV for O (2%; 8 molecules; 0.05 eV in the final-state part alone). No all-electron calculation has tested the frozen core of Ir. In tests on Al, Cu or Ru, a line moved by 0.02 eV on average and 0.07 at most with the holes twice as far apart, at the same coverage (6 holes, in PBEsol); by 0.01 eV on average and 0.02 at most with a finer k-mesh (6 holes, in PBEsol); by 0.04 eV on average and 0.14 at most with a cutoff of 600 eV and exact projectors (6 holes, in r²SCAN). At the top of a tall species the holes' distance moved one by 0.11 eV. No thicker slab of a metal was tested. No shift of a surface species from a free molecule was checked against measurements, and such a one also has the error of the face's vacuum level. The lines are for this coverage, and include the field of the species in the other cells. In three PBEsol tests outside metals, a quarter of the coverage moved a line by 0.14 to 0.37 eV, or 14 to 27% of the species' change to the vacuum level. A line also depends on its structure: bonds 0.02 Å shorter moved one molecule's Hf 4f by 0.22 eV.", "substrate": {"about": "Its own lines are of a hole in a supercell of 64 atoms of the bulk crystal, at the slab's calculated lattice. The scales' crystals have lattices of their own, so even a pure metal's line can differ a little from the one that sets its scale.", "binding_energy_eV": {"Ir 4f7/2": {"r²SCAN": 60.81, "RPBE": 60.81, "PBEsol": 60.81}}, "clean_face's_work_function_eV": {"r²SCAN": 5.71, "RPBE": 5.47, "PBEsol": 5.73}, "work_function_with_the_species_in_r²SCAN_eV": 5.95}, "lines": [{"line": "Ti 2p3/2", "atom": "Ti1", "which_is": "Ti in Br3Ti, bonded to 3 Br, and to 2 O of the surface", "atoms_like_it_with_itself": 1, "bond_lengths_ang": {"Br": [2.38, 2.54, 2.77], "surface O": [1.76, 2.0]}, "height_over_the_clean_face's_outermost_heavy_atom_ang": 1.3, "doubt": "So cases with and without spin compare poorly.", "binding_energy_eV": {"RPBE": 455.21, "PBEsol": 455.17}, "shifts": [{"from": "free TiBr4's Ti bonded to 4 Br", "eV": {"RPBE": -3.06, "PBEsol": -2.86}, "initial-state_part_in_r²SCAN_eV": -0.53, "final-state_part_in_r²SCAN_eV": -2.55}], "in_r²SCAN": {"bader_charge_without_and_with_the_hole_e": [1.96, 1.64], "species'_gain_of_bader_electrons_with_the_hole": 1.16, "correction_for_the_hole's_images_already_included_eV": 0.0}}, {"line": "Br 3d5/2", "atom": "Br2", "which_is": "Br, bonded to 3 Ir of the surface", "atoms_like_it_with_itself": 1, "bond_lengths_ang": {"surface Ir": [2.61, 2.61, 2.64]}, "height_over_the_clean_face's_outermost_heavy_atom_ang": 0.9, "binding_energy_eV": {"r²SCAN": 68.96, "RPBE": 69.09, "PBEsol": 69.1}, "shifts": [{"from": "free TiBr4's Br bonded to Ti", "eV": {"r²SCAN": -1.37, "RPBE": -1.39, "PBEsol": -1.21}, "initial-state_part_in_r²SCAN_eV": 1.55, "final-state_part_in_r²SCAN_eV": -2.92}], "in_r²SCAN": {"bader_charge_without_and_with_the_hole_e": [-0.17, 0.12], "species'_gain_of_bader_electrons_with_the_hole": 0.75, "correction_for_the_hole's_images_already_included_eV": 0.0}}, {"line": "Br 3d5/2", "atom": "Br3", "which_is": "Br in Br3Ti, bonded to Ti, and to Ir of the surface", "atoms_like_it_with_itself": 2, "bond_lengths_ang": {"Ti": [2.77], "surface Ir": [2.51]}, "height_over_the_clean_face's_outermost_heavy_atom_ang": 1.3, "binding_energy_eV": {"r²SCAN": 68.14, "RPBE": 68.28, "PBEsol": 68.29}, "shifts": [{"from": "free TiBr4's Br bonded to Ti", "eV": {"r²SCAN": -2.2, "RPBE": -2.2, "PBEsol": -2.03}, "initial-state_part_in_r²SCAN_eV": 0.2, "final-state_part_in_r²SCAN_eV": -2.4}], "in_r²SCAN": {"bader_charge_without_and_with_the_hole_e": [-0.35, 0.08], "species'_gain_of_bader_electrons_with_the_hole": 0.66, "range_of_the_like_atoms'_initial-state_shifts_from_this_one_eV": [0.0, 0.22], "correction_for_the_hole's_images_already_included_eV": -0.01}}, {"line": "Br 3d5/2", "atom": "Br4", "which_is": "Br in Br3Ti, bonded to Ti", "atoms_like_it_with_itself": 1, "bond_lengths_ang": {"Ti": [2.38]}, "height_over_the_clean_face's_outermost_heavy_atom_ang": 3.7, "binding_energy_eV": {"r²SCAN": 67.93, "RPBE": 68.09, "PBEsol": 68.07}, "shifts": [{"from": "free TiBr4's Br bonded to Ti", "eV": {"r²SCAN": -2.41, "RPBE": -2.39, "PBEsol": -2.25}, "initial-state_part_in_r²SCAN_eV": -0.68, "final-state_part_in_r²SCAN_eV": -1.73}], "in_r²SCAN": {"bader_charge_without_and_with_the_hole_e": [-0.52, 0.06], "species'_gain_of_bader_electrons_with_the_hole": 0.74, "correction_for_the_hole's_images_already_included_eV": -0.18}}, {"line": "Ir 4f7/2", "atom": "Ir5", "which_is": "surface Ir bonded to 9 Ir, and to Br of the species", "atoms_like_it_with_itself": 5, "bond_lengths_ang": {"Ir": "2.68 to 2.76", "species Br": [2.54]}, "height_over_the_clean_face's_outermost_heavy_atom_ang": -1.2, "binding_energy_eV": {"r²SCAN": 60.48, "RPBE": 60.49, "PBEsol": 60.5}, "shifts": [{"from": "the substrate's own line", "eV": {"r²SCAN": -0.33, "RPBE": -0.32, "PBEsol": -0.31}, "initial-state_part_in_r²SCAN_eV": -0.38, "final-state_part_in_r²SCAN_eV": 0.05}], "in_r²SCAN": {"bader_charge_without_and_with_the_hole_e": [0.04, -0.13], "range_of_the_like_atoms'_initial-state_shifts_from_this_one_eV": [-0.09, 0.1], "correction_for_the_hole's_images_already_included_eV": 0.0}}, {"line": "O 1s", "atom": "O6", "which_is": "surface O bonded to Ir, and to Ti of the species", "atoms_like_it_with_itself": 1, "bond_lengths_ang": {"Ir": [2.03], "species Ti": [1.76]}, "height_over_the_clean_face's_outermost_heavy_atom_ang": 0.8, "binding_energy_eV": {"r²SCAN": 529.21, "RPBE": 529.31, "PBEsol": 529.51}, "in_r²SCAN": {"bader_charge_without_and_with_the_hole_e": [-0.92, -0.66], "correction_for_the_hole's_images_already_included_eV": -0.01}}, {"line": "O 1s", "atom": "O7", "which_is": "surface O bonded to 2 Ir, and to Ti of the species", "atoms_like_it_with_itself": 1, "bond_lengths_ang": {"Ir": [2.07, 2.14], "species Ti": [2.0]}, "height_over_the_clean_face's_outermost_heavy_atom_ang": 0.3, "binding_energy_eV": {"r²SCAN": 529.73, "RPBE": 529.83, "PBEsol": 530.06}, "in_r²SCAN": {"bader_charge_without_and_with_the_hole_e": [-0.95, -0.71], "correction_for_the_hole's_images_already_included_eV": 0.0}}], "agreement_of_the_functionals": {"shifts_whose_sign_they_agree_on": 5, "shifts_whose_sign_they_disagree_on": 0, "their_mean_span": "0.15 eV, or 8% of the shifts' mean size"}, "clean_face's_top_atoms'_binding_energies_in_r²SCAN_eV": ["O bonded to 3 Ir, 0.0 Å deep: 530.22", "Ir bonded to O and 9 Ir, 1.2 Å deep: 60.71", "Ir bonded to 9 Ir, 1.3 Å deep: 60.08", "Ir bonded to 12 Ir, 3.4 Å deep: 60.88"], "structure": {"about": "In Å, with z along the outward normal. The atoms with lines are numbered, and the rest of the species and the slab's nearest atoms follow.", "cell_ang": [[10.844, 0.0, 0.0], [-5.422, 9.391, 0.0], [0.0, 0.0, 22.0]], "atoms": ["Ti1 0.00 0.00 0.00", "Br2 -4.83 -1.32 -0.45", "Br3 1.58 2.28 -0.02", "Br4 0.15 0.16 2.37", "Ir5 -0.80 -2.15 -2.51", "O6 -1.60 0.49 -0.54", "O7 1.59 -0.66 -1.02", "Br -0.76 -2.42 0.01", "Ir -2.09 0.28 -2.50", "Ir 0.61 0.21 -2.62", "Ir 1.90 -2.15 -2.52", "Ir 3.31 0.26 -2.60", "Ir 1.92 2.54 -2.49", "Ir -3.52 -2.15 -2.55", "Ir -4.84 0.25 -2.54", "Ir -6.21 -2.10 -2.56", "Ir -2.14 -1.34 -4.68", "Ir -2.18 -4.48 -2.52", "Ir -0.79 -3.69 -4.74", "Ir 0.55 -1.36 -4.75", "Ir 0.62 -4.49 -2.51", "Ir -0.80 2.60 -2.56", "O -0.78 -5.26 -1.25", "O -0.80 4.17 -1.25", "Ir 1.93 -6.83 -2.58"]}, "run_times": ["the ground state of a slab in VASP, in PBEsol and then RPBE and then r²SCAN (73 atoms): 1,950 s on 16 vCPUs (AMD EPYC).", "a core hole of a slab in VASP, in PBEsol and then RPBE and then r²SCAN, 7 runs (73 atoms): 2,656 to 4,356 s each on 16 vCPUs (AMD EPYC, Intel Xeon)."]}